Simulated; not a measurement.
{"material": "amorphous Y₀.₆Hf₀.₄O₁.₇ on GaN", "family": "amorphous insulators on GaN and silicon carbide", "design": {"channel": "GaN", "host": "Y", "guest": "Hf", "share": 0.4, "nitrogen": 0}, "what": "one periodic stack of amorphous Y₀.₆Hf₀.₄O₁.₇ and GaN(0001), with two interfaces", "formula": "Ga120Hf16Y24H18N120O77", "method": "Quenched from the melt with the learned potential PET-MAD, and partly relaxed in r²SCAN with the channel's inner planes held. The barriers use this stack's line-up, HSE06 edges for the channel, and dielectric-dependent PBE0 edges for the vibrating glass. The channel is two mirrored halves, whose backs are capped with hydrogen and face each other across a gap.", "check_against_measurements": {"summary": "Barriers for holes were compared with 18 photoemission values from three groups, mostly of simple oxides on GaN. A change of insulator within one group's values was 0.63 eV off, against 1.03 eV for predicting no change, but among the metal oxides alone it was hardly better than predicting no change. Barriers for electrons failed the same check (1.6 eV off, no better than no change), and oxynitrides, the interface's own dipole and the other properties are unchecked.", "properties": {"barrier for holes": {"bar": "missed, with an error in a change of 0.63 eV, where 0.5 was allowed and predicting no change gives 1.03", "least_change_taken_as_resolved": "0.65 eV"}}, "failed": {"barrier for electrons": "an error in a change of 1.63 eV, against a bar of 0.50 and 1.60 for predicting no change"}}, "known_limit": "Against 12 measured cases on GaN and SiC, ten of this method's conduction edges were within about 0.8 eV, as often high as low. MgO's was about 3 eV too low, and that of an oxide of Al and Ti 1.5 eV too high. So a change in the barrier for electrons between insulators was no better than predicting none.", "caveats": ["By our own rule, a cell is partly crystallised if its cations' strongest Bragg peak is over half a perfect crystal's. Glassy ones have 0.15 to 0.4 of it, and some lie between.", "The hybrid's gaps of these glasses can miss those of real films by about 2 eV either way. Silica's is 9.9 eV against a measured 8.9 (Afanas'ev and Stesmans, 2000), and MgO's barriers on GaN are 2.3 eV for holes and 0.1 for electrons, against a measured 1.2 and 2.8 (Supardan and colleagues, 2019)."], "quench_ps": 13.8, "partly_crystallised": false, "strongest_bragg_peak_of_the_cations": 0.256, "barriers_ev": {"electrons": 1.466, "holes": 1.375}, "r2scan_gap_at_one_k_point_ev": 2.169, "largest_force_left_ev_angstrom": 0.102, "structure_from_learned_potential": {"lattice_angstrom": [[9.567, 5.524, 0.0], [-9.567, 5.524, 0.0], [0.0, 0.0, 45.761]], "sites_fractional": [["Ga", 0.9928, 0.489, 0.613], ["Ga", 0.1673, 0.8332, 0.6119], ["Ga", 0.9967, 0.9983, 0.6127], ["Ga", 0.1652, 0.3333, 0.6112], ["Ga", 0.3314, 0.6626, 0.6105], ["Ga", 0.3327, 0.1644, 0.6141], ["Ga", 0.5035, 0.498, 0.6128], ["Ga", 0.6638, 0.8286, 0.6123], ["Ga", 0.4995, 0.991, 0.6167], ["Ga", 0.664, 0.3274, 0.6156], ["Ga", 0.8369, 0.67, 0.6143], ["Ga", 0.8336, 0.1622, 0.6114], ["N", 0.1603, 0.6606, 0.5992], ["N", 0.3369, 0.9986, 0.6001], ["N", 0.1653, 0.1641, 0.5996], ["N", 0.3359, 0.4975, 0.5984], ["N", 0.4994, 0.8309, 0.5986], ["N", 0.5002, 0.3292, 0.5992], ["N", 0.6689, 0.6657, 0.5992], ["N", 0.8299, 0.994, 0.5982], ["N", 0.6641, 0.1615, 0.6008], ["N", 0.8293, 0.4971, 0.6006], ["N", 0.0008, 0.8338, 0.5987], ["N", 0.9976, 0.3293, 0.5974], ["Ga", 0.1652, 0.6657, 0.5563], ["Ga", 0.3348, 0.0003, 0.5571], ["Ga", 0.1668, 0.1659, 0.5566], ["Ga", 0.3343, 0.4997, 0.5559], ["Ga", 0.5006, 0.8343, 0.5562], ["Ga", 0.5004, 0.3326, 0.5568], ["Ga", 0.6672, 0.6666, 0.5565], ["Ga", 0.833, 0.999, 0.5559], ["Ga", 0.6655, 0.166, 0.5574], ["Ga", 0.8322, 0.4994, 0.5573], ["Ga", 0.9997, 0.8331, 0.5563], ["Ga", 0.9996, 0.3331, 0.5555], ["N", 0.0, 0.5, 0.5424], ["N", 0.1667, 0.8333, 0.5424], ["N", 0.0, 0.0, 0.5424], ["N", 0.1667, 0.3333, 0.5424], ["N", 0.3333, 0.6667, 0.5424], ["N", 0.3333, 0.1667, 0.5424], ["N", 0.5, 0.5, 0.5424], ["N", 0.6667, 0.8333, 0.5424], ["N", 0.5, 0.0, 0.5424], ["N", 0.6667, 0.3333, 0.5424], ["N", 0.8333, 0.6667, 0.5424], ["N", 0.8333, 0.1667, 0.5424], ["Ga", 0.0, 0.5, 0.4996], ["Ga", 0.1667, 0.8333, 0.4996], ["Ga", 0.0, 0.0, 0.4996], ["Ga", 0.1667, 0.3333, 0.4996], ["Ga", 0.3333, 0.6667, 0.4996], ["Ga", 0.3333, 0.1667, 0.4996], ["Ga", 0.5, 0.5, 0.4996], ["Ga", 0.6667, 0.8333, 0.4996], ["Ga", 0.5, 0.0, 0.4996], ["Ga", 0.6667, 0.3333, 0.4996], ["Ga", 0.8333, 0.6667, 0.4996], ["Ga", 0.8333, 0.1667, 0.4996], ["N", 0.1667, 0.6667, 0.4856], ["N", 0.3333, 1.0, 0.4856], ["N", 0.1667, 0.1667, 0.4856], ["N", 0.3333, 0.5, 0.4856], ["N", 0.5, 0.8333, 0.4856], ["N", 0.5, 0.3333, 0.4856], ["N", 0.6667, 0.6667, 0.4856], ["N", 0.8333, 1.0, 0.4856], ["N", 0.6667, 0.1667, 0.4856], ["N", 0.8333, 0.5, 0.4856], ["N", 0.0, 0.8333, 0.4856], ["N", 1.0, 0.3333, 0.4856], ["Ga", 0.1667, 0.6667, 0.4429], ["Ga", 0.3333, 1.0, 0.4429], ["Ga", 0.1667, 0.1667, 0.4429], ["Ga", 0.3333, 0.5, 0.4429], ["Ga", 0.5, 0.8333, 0.4429], ["Ga", 0.5, 0.3333, 0.4429], ["Ga", 0.6667, 0.6667, 0.4429], ["Ga", 0.8333, 1.0, 0.4429], ["Ga", 0.6667, 0.1667, 0.4429], ["Ga", 0.8333, 0.5, 0.4429], ["Ga", 0.0, 0.8333, 0.4429], ["Ga", 1.0, 0.3333, 0.4429], ["N", 0.0, 0.5, 0.4289], ["N", 0.1667, 0.8333, 0.4289], ["N", 0.0, 0.0, 0.4289], ["N", 0.1667, 0.3333, 0.4289], ["N", 0.3333, 0.6667, 0.4289], ["N", 0.3333, 0.1667, 0.4289], ["N", 0.5, 0.5, 0.4289], ["N", 0.6667, 0.8333, 0.4289], ["N", 0.5, 0.0, 0.4289], ["N", 0.6667, 0.3333, 0.4289], ["N", 0.8333, 0.6667, 0.4289], ["N", 0.8333, 0.1667, 0.4289], ["Ga", 0.0, 0.5, 0.3861], ["Ga", 0.1667, 0.8333, 0.3861], ["Ga", 0.0, 0.0, 0.3861], ["Ga", 0.1667, 0.3333, 0.3861], ["Ga", 0.3333, 0.6667, 0.3861], ["Ga", 0.3333, 0.1667, 0.3861], ["Ga", 0.5, 0.5, 0.3861], ["Ga", 0.6667, 0.8333, 0.3861], ["Ga", 0.5, 0.0, 0.3861], ["Ga", 0.6667, 0.3333, 0.3861], ["Ga", 0.8333, 0.6667, 0.3861], ["Ga", 0.8333, 0.1667, 0.3861], ["N", 0.1667, 0.6667, 0.3721], ["N", 0.3333, 1.0, 0.3721], ["N", 0.1667, 0.1667, 0.3721], ["N", 0.3333, 0.5, 0.3721], ["N", 0.5, 0.8333, 0.3721], ["N", 0.5, 0.3333, 0.3721], ["N", 0.6667, 0.6667, 0.3721], ["N", 0.8333, 1.0, 0.3721], ["N", 0.6667, 0.1667, 0.3721], ["N", 0.8333, 0.5, 0.3721], ["N", 0.0, 0.8333, 0.3721], ["N", 1.0, 0.3333, 0.3721], ["H", 0.3333, 1.0, 0.3498], ["H", 0.1667, 0.1667, 0.3498], ["H", 0.3333, 0.5, 0.3498], ["H", 0.5, 0.8333, 0.3498], ["H", 0.6667, 0.6667, 0.3498], ["H", 0.6667, 0.1667, 0.3498], ["H", 0.8333, 0.5, 0.3498], ["H", 0.0, 0.8333, 0.3498], ["H", 1.0, 0.3333, 0.3498], ["Ga", 0.0011, 0.5013, 0.0016], ["Ga", 0.166, 0.8362, 0.9992], ["Ga", 0.9978, 0.0024, 0.9988], ["Ga", 0.1626, 0.3343, 0.9977], ["Ga", 0.3333, 0.67, 0.9996], ["Ga", 0.3315, 0.1665, 0.9998], ["Ga", 0.499, 0.5004, 0.0075], ["Ga", 0.6638, 0.8356, 0.9972], ["Ga", 0.4993, 0.0014, 0.0017], ["Ga", 0.6705, 0.3349, 0.0046], ["Ga", 0.8337, 0.6688, 0.0005], ["Ga", 0.8305, 0.1676, 0.9992], ["N", 0.1675, 0.6702, 0.014], ["N", 0.332, 0.0016, 0.0147], ["N", 0.1651, 0.1693, 0.013], ["N", 0.3303, 0.4994, 0.0133], ["N", 0.5002, 0.8332, 0.0141], ["N", 0.4983, 0.333, 0.0149], ["N", 0.6661, 0.6693, 0.0135], ["N", 0.8302, 0.9986, 0.0131], ["N", 0.6669, 0.1658, 0.0157], ["N", 0.8367, 0.5061, 0.0156], ["N", 0.9976, 0.8363, 0.0137], ["N", 0.9989, 0.3338, 0.0143], ["Ga", 0.167, 0.6679, 0.0566], ["Ga", 0.3329, 0.9997, 0.0568], ["Ga", 0.166, 0.167, 0.056], ["Ga", 0.3304, 0.4996, 0.0571], ["Ga", 0.5005, 0.8332, 0.0565], ["Ga", 0.499, 0.3314, 0.058], ["Ga", 0.6687, 0.6694, 0.0572], ["Ga", 0.8331, 0.9998, 0.0559], ["Ga", 0.6673, 0.1654, 0.0576], ["Ga", 0.8349, 0.5017, 0.0576], ["Ga", 0.0004, 0.8345, 0.0564], ["Ga", 0.9996, 0.3328, 0.0565], ["N", 0.0, 0.5, 0.0707], ["N", 0.1667, 0.8333, 0.0707], ["N", 0.0, 0.0, 0.0707], ["N", 0.1667, 0.3333, 0.0707], ["N", 0.3333, 0.6667, 0.0707], ["N", 0.3333, 0.1667, 0.0707], ["N", 0.5, 0.5, 0.0707], ["N", 0.6667, 0.8333, 0.0707], ["N", 0.5, 0.0, 0.0707], ["N", 0.6667, 0.3333, 0.0707], ["N", 0.8333, 0.6667, 0.0707], ["N", 0.8333, 0.1667, 0.0707], ["Ga", 0.0, 0.5, 0.1135], ["Ga", 0.1667, 0.8333, 0.1135], ["Ga", 0.0, 0.0, 0.1135], ["Ga", 0.1667, 0.3333, 0.1135], ["Ga", 0.3333, 0.6667, 0.1135], ["Ga", 0.3333, 0.1667, 0.1135], ["Ga", 0.5, 0.5, 0.1135], ["Ga", 0.6667, 0.8333, 0.1135], ["Ga", 0.5, 0.0, 0.1135], ["Ga", 0.6667, 0.3333, 0.1135], ["Ga", 0.8333, 0.6667, 0.1135], ["Ga", 0.8333, 0.1667, 0.1135], ["N", 0.1667, 0.6667, 0.1275], ["N", 0.3333, 1.0, 0.1275], ["N", 0.1667, 0.1667, 0.1275], ["N", 0.3333, 0.5, 0.1275], ["N", 0.5, 0.8333, 0.1275], ["N", 0.5, 0.3333, 0.1275], ["N", 0.6667, 0.6667, 0.1275], ["N", 0.8333, 1.0, 0.1275], ["N", 0.6667, 0.1667, 0.1275], ["N", 0.8333, 0.5, 0.1275], ["N", 0.0, 0.8333, 0.1275], ["N", 1.0, 0.3333, 0.1275], ["Ga", 0.1667, 0.6667, 0.1703], ["Ga", 0.3333, 1.0, 0.1703], ["Ga", 0.1667, 0.1667, 0.1703], ["Ga", 0.3333, 0.5, 0.1703], ["Ga", 0.5, 0.8333, 0.1703], ["Ga", 0.5, 0.3333, 0.1703], ["Ga", 0.6667, 0.6667, 0.1703], ["Ga", 0.8333, 1.0, 0.1703], ["Ga", 0.6667, 0.1667, 0.1703], ["Ga", 0.8333, 0.5, 0.1703], ["Ga", 0.0, 0.8333, 0.1703], ["Ga", 1.0, 0.3333, 0.1703], ["N", 0.0, 0.5, 0.1843], ["N", 0.1667, 0.8333, 0.1843], ["N", 0.0, 0.0, 0.1843], ["N", 0.1667, 0.3333, 0.1843], ["N", 0.3333, 0.6667, 0.1843], ["N", 0.3333, 0.1667, 0.1843], ["N", 0.5, 0.5, 0.1843], ["N", 0.6667, 0.8333, 0.1843], ["N", 0.5, 0.0, 0.1843], ["N", 0.6667, 0.3333, 0.1843], ["N", 0.8333, 0.6667, 0.1843], ["N", 0.8333, 0.1667, 0.1843], ["Ga", 0.0, 0.5, 0.227], ["Ga", 0.1667, 0.8333, 0.227], ["Ga", 0.0, 0.0, 0.227], ["Ga", 0.1667, 0.3333, 0.227], ["Ga", 0.3333, 0.6667, 0.227], ["Ga", 0.3333, 0.1667, 0.227], ["Ga", 0.5, 0.5, 0.227], ["Ga", 0.6667, 0.8333, 0.227], ["Ga", 0.5, 0.0, 0.227], ["Ga", 0.6667, 0.3333, 0.227], ["Ga", 0.8333, 0.6667, 0.227], ["Ga", 0.8333, 0.1667, 0.227], ["N", 0.1667, 0.6667, 0.241], ["N", 0.3333, 1.0, 0.241], ["N", 0.1667, 0.1667, 0.241], ["N", 0.3333, 0.5, 0.241], ["N", 0.5, 0.8333, 0.241], ["N", 0.5, 0.3333, 0.241], ["N", 0.6667, 0.6667, 0.241], ["N", 0.8333, 1.0, 0.241], ["N", 0.6667, 0.1667, 0.241], ["N", 0.8333, 0.5, 0.241], ["N", 0.0, 0.8333, 0.241], ["N", 1.0, 0.3333, 0.241], ["H", 0.3333, 1.0, 0.2633], ["H", 0.1667, 0.1667, 0.2633], ["H", 0.3333, 0.5, 0.2633], ["H", 0.5, 0.8333, 0.2633], ["H", 0.6667, 0.6667, 0.2633], ["H", 0.6667, 0.1667, 0.2633], ["H", 0.8333, 0.5, 0.2633], ["H", 0.0, 0.8333, 0.2633], ["H", 1.0, 0.3333, 0.2633], ["Hf", 0.1721, 0.0088, 0.9354], ["Y", 0.532, 0.4155, 0.7489], ["O", 0.6535, 0.8225, 0.9569], ["Y", 0.2718, 0.5674, 0.7361], ["O", 0.3275, 0.77, 0.7073], ["O", 0.8402, 0.1686, 0.9597], ["O", 0.2065, 0.0559, 0.7631], ["O", 0.6823, 0.7446, 0.7925], ["Y", 0.4833, 0.1399, 0.6805], ["Y", 0.8319, 0.6476, 0.8028], ["O", 0.1556, 0.2741, 0.755], ["O", 0.4917, 0.3302, 0.7054], ["O", 0.1602, 0.6805, 0.7527], ["O", 0.1776, 0.9905, 0.7084], ["O", 0.8146, 0.3765, 0.8445], ["O", 0.0052, 0.6929, 0.7025], ["Hf", 0.3574, 0.6893, 0.8681], ["O", 0.2458, 0.5178, 0.7878], ["O", 0.0723, 0.4675, 0.7095], ["O", 0.1983, 0.003, 0.8488], ["Hf", 0.6613, 0.7244, 0.8565], ["O", 0.2907, 0.908, 0.7928], ["O", 0.9515, 0.5878, 0.9018], ["Y", 0.5275, 0.181, 0.9358], ["Y", 0.4847, 0.846, 0.9331], ["O", 0.6288, 0.9117, 0.8333], ["O", 0.4278, 0.7757, 0.7865], ["O", 0.7212, 0.6663, 0.8921], ["O", 0.4559, 0.6139, 0.8405], ["O", 0.5068, 0.0074, 0.962], ["Y", 0.7862, 0.3083, 0.7962], ["O", 0.8651, 0.0208, 0.7554], ["Y", 0.512, 0.3421, 0.8226], ["O", 0.3376, 0.174, 0.6543], ["Y", 0.7389, 0.7828, 0.7426], ["Hf", 0.0731, 0.0838, 0.7349], ["O", 0.8514, 0.8617, 0.8427], ["O", 0.8915, 0.1309, 0.85], ["O", 0.0004, 0.0154, 0.9572], ["O", 0.6549, 0.4134, 0.7867], ["O", 0.8387, 0.1504, 0.7036], ["Hf", 0.0268, 0.8579, 0.6791], ["O", 0.646, 0.882, 0.7115], ["O", 0.1876, 0.3064, 0.8496], ["O", 0.5696, 0.0679, 0.9001], ["O", 0.793, 0.2973, 0.7468], ["Y", 0.4131, 0.0763, 0.8674], ["O", 0.6683, 0.5563, 0.8382], ["Hf", 0.4931, 0.9532, 0.8094], ["O", 0.6731, 0.0677, 0.7839], ["Y", 0.0011, 0.3605, 0.8551], ["O", 0.9358, 0.5348, 0.786], ["O", 0.8626, 0.1518, 0.6509], ["O", 0.8509, 0.6849, 0.655], ["O", 0.6815, 0.3754, 0.9127], ["Y", 0.1147, 0.7771, 0.8751], ["O", 0.3221, 0.5223, 0.8972], ["O", 0.5327, 0.1493, 0.8243], ["Y", 0.1436, 0.6486, 0.6746], ["Y", 0.8151, 0.8191, 0.9279], ["Y", 0.1641, 0.5342, 0.9297], ["O", 0.6859, 0.3457, 0.9656], ["O", 0.5196, 0.4973, 0.6528], ["Y", 0.0288, 0.0471, 0.8655], ["O", 0.3375, 0.169, 0.9597], ["O", 0.9863, 0.4572, 0.6535], ["O", 0.9694, 0.9762, 0.6533], ["O", 0.1468, 0.344, 0.9577], ["O", 0.1633, 0.1824, 0.9071], ["O", 0.0381, 0.7487, 0.8271], ["O", 0.3287, 0.6765, 0.6501], ["O", 0.9969, 0.508, 0.9611], ["O", 0.6577, 0.3193, 0.6569], ["Hf", 0.9854, 0.1868, 0.9334], ["O", 0.8613, 0.0178, 0.9053], ["Hf", 0.8112, 0.9817, 0.6777], ["O", 0.2763, 0.7393, 0.9032], ["O", 0.3893, 0.3925, 0.7955], ["Hf", 0.4657, 0.6208, 0.7946], ["Hf", 0.3023, 0.3439, 0.8839], ["O", 0.5137, 0.0599, 0.727], ["Y", 0.1602, 0.6605, 0.8005], ["O", 0.9042, 0.9083, 0.7078], ["Hf", 0.4736, 0.7665, 0.681], ["Y", 0.3292, 0.3485, 0.6778], ["Y", 0.9372, 0.5341, 0.7377], ["Hf", 0.7076, 0.0941, 0.738], ["O", 0.158, 0.8339, 0.6525], ["O", 0.5014, 0.9741, 0.6576], ["O", 0.1646, 0.5908, 0.8498], ["Y", 0.7562, 0.4899, 0.8748], ["O", 0.8205, 0.658, 0.9593], ["O", 0.1549, 0.8585, 0.9603], ["O", 0.4952, 0.5927, 0.7519], ["O", 0.9551, 0.835, 0.7774], ["O", 0.1113, 0.2156, 0.7003], ["Y", 0.2803, 0.9098, 0.7396], ["Hf", 0.1297, 0.9496, 0.8024], ["Y", 0.8291, 0.9948, 0.805], ["O", 0.0286, 0.8875, 0.9025], ["O", 0.3747, 0.8692, 0.8489], ["Y", 0.7071, 0.027, 0.8757], ["O", 0.5658, 0.799, 0.888], ["O", 0.4551, 0.3076, 0.8703], ["Y", 0.6866, 0.5079, 0.6787], ["O", 0.655, 0.8315, 0.6539], ["O", 0.3331, 0.6709, 0.9598], ["O", 0.3235, 0.0356, 0.9094], ["O", 0.1653, 0.3514, 0.6512], ["O", 0.7353, 0.5765, 0.7302], ["Hf", 0.8349, 0.5023, 0.9407], ["O", 0.3975, 0.5721, 0.6979], ["Hf", 0.0055, 0.3072, 0.6788], ["O", 0.9866, 0.3065, 0.8056], ["O", 0.0089, 0.335, 0.9045], ["O", 0.0683, 0.0937, 0.8106], ["Hf", 0.1637, 0.3056, 0.7967]]}, "structure_after_r2scan": {"lattice_angstrom": [[9.567, 5.524, 0.0], [-9.567, 5.524, 0.0], [0.0, 0.0, 45.761]], "sites_fractional": [["Ga", 0.9953, 0.4899, 0.6129], ["Ga", 0.1677, 0.8333, 0.612], ["Ga", 0.9979, 0.9978, 0.6128], ["Ga", 0.1673, 0.3338, 0.6115], ["Ga", 0.3333, 0.664, 0.6105], ["Ga", 0.3348, 0.1651, 0.6144], ["Ga", 0.505, 0.4983, 0.6132], ["Ga", 0.6652, 0.8296, 0.6123], ["Ga", 0.5013, 0.9927, 0.6162], ["Ga", 0.6666, 0.3293, 0.6155], ["Ga", 0.8365, 0.67, 0.6134], ["Ga", 0.8361, 0.163, 0.6114], ["N", 0.1621, 0.6617, 0.5992], ["N", 0.3375, 0.9989, 0.6002], ["N", 0.1668, 0.1642, 0.5998], ["N", 0.3375, 0.4984, 0.5986], ["N", 0.501, 0.8319, 0.5985], ["N", 0.5021, 0.33, 0.5993], ["N", 0.6686, 0.6661, 0.599], ["N", 0.8315, 0.9946, 0.5981], ["N", 0.6668, 0.1631, 0.6007], ["N", 0.8317, 0.498, 0.6004], ["N", 0.0018, 0.8341, 0.5985], ["N", 0.0002, 0.3298, 0.5974], ["Ga", 0.1654, 0.6659, 0.5564], ["Ga", 0.3348, 0.0005, 0.5572], ["Ga", 0.167, 0.166, 0.5568], ["Ga", 0.3345, 0.4998, 0.5562], ["Ga", 0.5008, 0.8345, 0.5563], ["Ga", 0.5005, 0.3328, 0.557], ["Ga", 0.667, 0.6666, 0.5565], ["Ga", 0.8331, 0.9991, 0.556], ["Ga", 0.6658, 0.1662, 0.5574], ["Ga", 0.8324, 0.4994, 0.5572], ["Ga", 1.0, 0.8334, 0.5563], ["Ga", 0.0, 0.3332, 0.5556], ["N", 0.0, 0.5, 0.5424], ["N", 0.1667, 0.8333, 0.5424], ["N", 0.0, 0.0, 0.5424], ["N", 0.1667, 0.3333, 0.5424], ["N", 0.3333, 0.6667, 0.5424], ["N", 0.3333, 0.1667, 0.5424], ["N", 0.5, 0.5, 0.5424], ["N", 0.6667, 0.8333, 0.5424], ["N", 0.5, 0.0, 0.5424], ["N", 0.6667, 0.3333, 0.5424], ["N", 0.8333, 0.6667, 0.5424], ["N", 0.8333, 0.1667, 0.5424], ["Ga", 0.0, 0.5, 0.4996], ["Ga", 0.1667, 0.8333, 0.4996], ["Ga", 0.0, 0.0, 0.4996], ["Ga", 0.1667, 0.3333, 0.4996], ["Ga", 0.3333, 0.6667, 0.4996], ["Ga", 0.3333, 0.1667, 0.4996], ["Ga", 0.5, 0.5, 0.4996], ["Ga", 0.6667, 0.8333, 0.4996], ["Ga", 0.5, 0.0, 0.4996], ["Ga", 0.6667, 0.3333, 0.4996], ["Ga", 0.8333, 0.6667, 0.4996], ["Ga", 0.8333, 0.1667, 0.4996], ["N", 0.1667, 0.6667, 0.4856], ["N", 0.3333, 1.0, 0.4856], ["N", 0.1667, 0.1667, 0.4856], ["N", 0.3333, 0.5, 0.4856], ["N", 0.5, 0.8333, 0.4856], ["N", 0.5, 0.3333, 0.4856], ["N", 0.6667, 0.6667, 0.4856], ["N", 0.8333, 1.0, 0.4856], ["N", 0.6667, 0.1667, 0.4856], ["N", 0.8333, 0.5, 0.4856], ["N", 0.0, 0.8333, 0.4856], ["N", 1.0, 0.3333, 0.4856], ["Ga", 0.1667, 0.6667, 0.4429], ["Ga", 0.3333, 1.0, 0.4429], ["Ga", 0.1667, 0.1667, 0.4429], ["Ga", 0.3333, 0.5, 0.4429], ["Ga", 0.5, 0.8333, 0.4429], ["Ga", 0.5, 0.3333, 0.4429], ["Ga", 0.6667, 0.6667, 0.4429], ["Ga", 0.8333, 1.0, 0.4429], ["Ga", 0.6667, 0.1667, 0.4429], ["Ga", 0.8333, 0.5, 0.4429], ["Ga", 0.0, 0.8333, 0.4429], ["Ga", 1.0, 0.3333, 0.4429], ["N", 0.0, 0.5, 0.4289], ["N", 0.1667, 0.8333, 0.4289], ["N", 0.0, 0.0, 0.4289], ["N", 0.1667, 0.3333, 0.4289], ["N", 0.3333, 0.6667, 0.4289], ["N", 0.3333, 0.1667, 0.4289], ["N", 0.5, 0.5, 0.4289], ["N", 0.6667, 0.8333, 0.4289], ["N", 0.5, 0.0, 0.4289], ["N", 0.6667, 0.3333, 0.4289], ["N", 0.8333, 0.6667, 0.4289], ["N", 0.8333, 0.1667, 0.4289], ["Ga", 0.0, 0.5, 0.3861], ["Ga", 0.1667, 0.8333, 0.3861], ["Ga", 0.0, 0.0, 0.3861], ["Ga", 0.1667, 0.3333, 0.3861], ["Ga", 0.3333, 0.6667, 0.3861], ["Ga", 0.3333, 0.1667, 0.3861], ["Ga", 0.5, 0.5, 0.3861], ["Ga", 0.6667, 0.8333, 0.3861], ["Ga", 0.5, 0.0, 0.3861], ["Ga", 0.6667, 0.3333, 0.3861], ["Ga", 0.8333, 0.6667, 0.3861], ["Ga", 0.8333, 0.1667, 0.3861], ["N", 0.1667, 0.6667, 0.3721], ["N", 0.3333, 1.0, 0.3721], ["N", 0.1667, 0.1667, 0.3721], ["N", 0.3333, 0.5, 0.3721], ["N", 0.5, 0.8333, 0.3721], ["N", 0.5, 0.3333, 0.3721], ["N", 0.6667, 0.6667, 0.3721], ["N", 0.8333, 1.0, 0.3721], ["N", 0.6667, 0.1667, 0.3721], ["N", 0.8333, 0.5, 0.3721], ["N", 0.0, 0.8333, 0.3721], ["N", 1.0, 0.3333, 0.3721], ["H", 0.3333, 1.0, 0.3498], ["H", 0.1667, 0.1667, 0.3498], ["H", 0.3333, 0.5, 0.3498], ["H", 0.5, 0.8333, 0.3498], ["H", 0.6667, 0.6667, 0.3498], ["H", 0.6667, 0.1667, 0.3498], ["H", 0.8333, 0.5, 0.3498], ["H", 0.0, 0.8333, 0.3498], ["H", 1.0, 0.3333, 0.3498], ["Ga", 0.0016, 0.5023, 0.0013], ["Ga", 0.1663, 0.8374, 0.9989], ["Ga", 0.9983, 0.0037, 0.9986], ["Ga", 0.1632, 0.3354, 0.9976], ["Ga", 0.3339, 0.6714, 0.9992], ["Ga", 0.332, 0.1676, 0.9994], ["Ga", 0.4992, 0.5017, 0.0071], ["Ga", 0.6644, 0.8368, 0.997], ["Ga", 0.4999, 0.0029, 0.0012], ["Ga", 0.6706, 0.3366, 0.004], ["Ga", 0.8341, 0.6699, 0.0], ["Ga", 0.8314, 0.1692, 0.9988], ["N", 0.1679, 0.6713, 0.0138], ["N", 0.3326, 0.0028, 0.0144], ["N", 0.1657, 0.1703, 0.0128], ["N", 0.3308, 0.501, 0.0133], ["N", 0.5008, 0.8348, 0.0139], ["N", 0.4985, 0.3341, 0.0148], ["N", 0.6667, 0.6705, 0.0134], ["N", 0.831, 0.0003, 0.0129], ["N", 0.6677, 0.1678, 0.0153], ["N", 0.8373, 0.5073, 0.0153], ["N", 0.998, 0.8373, 0.0135], ["N", 0.9995, 0.3349, 0.0141], ["Ga", 0.167, 0.668, 0.0563], ["Ga", 0.333, 0.9999, 0.0566], ["Ga", 0.1661, 0.1671, 0.0558], ["Ga", 0.3304, 0.4997, 0.0569], ["Ga", 0.5006, 0.8336, 0.0563], ["Ga", 0.499, 0.3315, 0.0578], ["Ga", 0.6689, 0.6696, 0.057], ["Ga", 0.8331, 0.0001, 0.0557], ["Ga", 0.6673, 0.1656, 0.0572], ["Ga", 0.835, 0.5019, 0.0574], ["Ga", 0.0004, 0.8346, 0.0562], ["Ga", 0.9995, 0.3329, 0.0564], ["N", 0.0, 0.5, 0.0707], ["N", 0.1667, 0.8333, 0.0707], ["N", 0.0, 0.0, 0.0707], ["N", 0.1667, 0.3333, 0.0707], ["N", 0.3333, 0.6667, 0.0707], ["N", 0.3333, 0.1667, 0.0707], ["N", 0.5, 0.5, 0.0707], ["N", 0.6667, 0.8333, 0.0707], ["N", 0.5, 0.0, 0.0707], ["N", 0.6667, 0.3333, 0.0707], ["N", 0.8333, 0.6667, 0.0707], ["N", 0.8333, 0.1667, 0.0707], ["Ga", 0.0, 0.5, 0.1135], ["Ga", 0.1667, 0.8333, 0.1135], ["Ga", 0.0, 0.0, 0.1135], ["Ga", 0.1667, 0.3333, 0.1135], ["Ga", 0.3333, 0.6667, 0.1135], ["Ga", 0.3333, 0.1667, 0.1135], ["Ga", 0.5, 0.5, 0.1135], ["Ga", 0.6667, 0.8333, 0.1135], ["Ga", 0.5, 0.0, 0.1135], ["Ga", 0.6667, 0.3333, 0.1135], ["Ga", 0.8333, 0.6667, 0.1135], ["Ga", 0.8333, 0.1667, 0.1135], ["N", 0.1667, 0.6667, 0.1275], ["N", 0.3333, 1.0, 0.1275], ["N", 0.1667, 0.1667, 0.1275], ["N", 0.3333, 0.5, 0.1275], ["N", 0.5, 0.8333, 0.1275], ["N", 0.5, 0.3333, 0.1275], ["N", 0.6667, 0.6667, 0.1275], ["N", 0.8333, 1.0, 0.1275], ["N", 0.6667, 0.1667, 0.1275], ["N", 0.8333, 0.5, 0.1275], ["N", 0.0, 0.8333, 0.1275], ["N", 1.0, 0.3333, 0.1275], ["Ga", 0.1667, 0.6667, 0.1703], ["Ga", 0.3333, 1.0, 0.1703], ["Ga", 0.1667, 0.1667, 0.1703], ["Ga", 0.3333, 0.5, 0.1703], ["Ga", 0.5, 0.8333, 0.1703], ["Ga", 0.5, 0.3333, 0.1703], ["Ga", 0.6667, 0.6667, 0.1703], ["Ga", 0.8333, 1.0, 0.1703], ["Ga", 0.6667, 0.1667, 0.1703], ["Ga", 0.8333, 0.5, 0.1703], ["Ga", 0.0, 0.8333, 0.1703], ["Ga", 1.0, 0.3333, 0.1703], ["N", 0.0, 0.5, 0.1843], ["N", 0.1667, 0.8333, 0.1843], ["N", 0.0, 0.0, 0.1843], ["N", 0.1667, 0.3333, 0.1843], ["N", 0.3333, 0.6667, 0.1843], ["N", 0.3333, 0.1667, 0.1843], ["N", 0.5, 0.5, 0.1843], ["N", 0.6667, 0.8333, 0.1843], ["N", 0.5, 0.0, 0.1843], ["N", 0.6667, 0.3333, 0.1843], ["N", 0.8333, 0.6667, 0.1843], ["N", 0.8333, 0.1667, 0.1843], ["Ga", 0.0, 0.5, 0.227], ["Ga", 0.1667, 0.8333, 0.227], ["Ga", 0.0, 0.0, 0.227], ["Ga", 0.1667, 0.3333, 0.227], ["Ga", 0.3333, 0.6667, 0.227], ["Ga", 0.3333, 0.1667, 0.227], ["Ga", 0.5, 0.5, 0.227], ["Ga", 0.6667, 0.8333, 0.227], ["Ga", 0.5, 0.0, 0.227], ["Ga", 0.6667, 0.3333, 0.227], ["Ga", 0.8333, 0.6667, 0.227], ["Ga", 0.8333, 0.1667, 0.227], ["N", 0.1667, 0.6667, 0.241], ["N", 0.3333, 1.0, 0.241], ["N", 0.1667, 0.1667, 0.241], ["N", 0.3333, 0.5, 0.241], ["N", 0.5, 0.8333, 0.241], ["N", 0.5, 0.3333, 0.241], ["N", 0.6667, 0.6667, 0.241], ["N", 0.8333, 1.0, 0.241], ["N", 0.6667, 0.1667, 0.241], ["N", 0.8333, 0.5, 0.241], ["N", 0.0, 0.8333, 0.241], ["N", 1.0, 0.3333, 0.241], ["H", 0.3333, 1.0, 0.2633], ["H", 0.1667, 0.1667, 0.2633], ["H", 0.3333, 0.5, 0.2633], ["H", 0.5, 0.8333, 0.2633], ["H", 0.6667, 0.6667, 0.2633], ["H", 0.6667, 0.1667, 0.2633], ["H", 0.8333, 0.5, 0.2633], ["H", 0.0, 0.8333, 0.2633], ["H", 1.0, 0.3333, 0.2633], ["Hf", 0.1743, 0.0109, 0.9352], ["Y", 0.5349, 0.4184, 0.7493], ["O", 0.6557, 0.8248, 0.9567], ["Y", 0.2781, 0.5772, 0.7361], ["O", 0.3303, 0.7747, 0.7069], ["O", 0.8421, 0.1715, 0.9592], ["O", 0.2128, 0.0598, 0.7634], ["O", 0.6848, 0.7475, 0.7926], ["Y", 0.4932, 0.1451, 0.6806], ["Y", 0.8367, 0.6513, 0.8026], ["O", 0.156, 0.2702, 0.755], ["O", 0.4977, 0.3331, 0.7058], ["O", 0.1616, 0.6864, 0.752], ["O", 0.1697, 0.9763, 0.7094], ["O", 0.8199, 0.3807, 0.8441], ["O", 0.9815, 0.6696, 0.6992], ["Hf", 0.3599, 0.6908, 0.868], ["O", 0.2483, 0.5213, 0.787], ["O", 0.0788, 0.4696, 0.7095], ["O", 0.2029, 0.0076, 0.8485], ["Hf", 0.6652, 0.7263, 0.8565], ["O", 0.2944, 0.9112, 0.7928], ["O", 0.957, 0.5913, 0.9019], ["Y", 0.5295, 0.1823, 0.9351], ["Y", 0.4862, 0.8468, 0.9328], ["O", 0.6322, 0.915, 0.8332], ["O", 0.4306, 0.7795, 0.7858], ["O", 0.7242, 0.6674, 0.8922], ["O", 0.4598, 0.618, 0.8403], ["O", 0.5078, 0.0093, 0.9615], ["Y", 0.7885, 0.3106, 0.7964], ["O", 0.8659, 0.0223, 0.755], ["Y", 0.5151, 0.3465, 0.8228], ["O", 0.3443, 0.1768, 0.6545], ["Y", 0.7371, 0.7829, 0.743], ["Hf", 0.0724, 0.0788, 0.7353], ["O", 0.8543, 0.8651, 0.8431], ["O", 0.895, 0.1342, 0.8496], ["O", 0.0023, 0.0173, 0.9571], ["O", 0.658, 0.4161, 0.7869], ["O", 0.8387, 0.1536, 0.7029], ["Hf", 0.0195, 0.8498, 0.6792], ["O", 0.6483, 0.8851, 0.7112], ["O", 0.1929, 0.3088, 0.8496], ["O", 0.5707, 0.0688, 0.8996], ["O", 0.7974, 0.3002, 0.7467], ["Y", 0.4174, 0.0803, 0.8671], ["O", 0.6737, 0.5597, 0.8381], ["Hf", 0.4962, 0.9554, 0.8095], ["O", 0.6762, 0.0701, 0.7839], ["Y", 0.0051, 0.3634, 0.8548], ["O", 0.9392, 0.5374, 0.7859], ["O", 0.8698, 0.154, 0.6505], ["O", 0.8449, 0.6875, 0.6537], ["O", 0.6905, 0.3723, 0.9117], ["Y", 0.1209, 0.7829, 0.8754], ["O", 0.3248, 0.5246, 0.897], ["O", 0.5354, 0.1525, 0.824], ["Y", 0.1461, 0.6484, 0.675], ["Y", 0.8173, 0.8214, 0.9276], ["Y", 0.1652, 0.5365, 0.9294], ["O", 0.6831, 0.3499, 0.965], ["O", 0.5237, 0.4969, 0.6531], ["Y", 0.0323, 0.0508, 0.8655], ["O", 0.3395, 0.1714, 0.9592], ["O", 0.9935, 0.4575, 0.653], ["O", 0.9699, 0.9738, 0.6532], ["O", 0.1493, 0.3456, 0.9576], ["O", 0.1669, 0.1843, 0.9072], ["O", 0.0415, 0.7521, 0.8272], ["O", 0.332, 0.6804, 0.65], ["O", 0.9966, 0.5072, 0.9608], ["O", 0.6633, 0.3233, 0.6566], ["Hf", 0.9886, 0.1891, 0.9332], ["O", 0.8656, 0.0207, 0.905], ["Hf", 0.8146, 0.9842, 0.6778], ["O", 0.2785, 0.7404, 0.9029], ["O", 0.393, 0.3971, 0.7953], ["Hf", 0.4679, 0.6244, 0.7943], ["Hf", 0.3053, 0.3464, 0.8841], ["O", 0.5204, 0.063, 0.7268], ["Y", 0.1624, 0.6637, 0.8003], ["O", 0.9016, 0.9044, 0.7077], ["Hf", 0.4769, 0.7706, 0.6811], ["Y", 0.3345, 0.3498, 0.6785], ["Y", 0.9394, 0.5338, 0.7377], ["Hf", 0.7134, 0.0971, 0.7383], ["O", 0.1532, 0.8297, 0.6524], ["O", 0.5041, 0.9785, 0.6569], ["O", 0.1697, 0.5925, 0.849], ["Y", 0.7636, 0.4936, 0.8746], ["O", 0.8226, 0.6601, 0.9588], ["O", 0.1567, 0.8596, 0.96], ["O", 0.4977, 0.5967, 0.7517], ["O", 0.9597, 0.8403, 0.7772], ["O", 0.1094, 0.2073, 0.6999], ["Y", 0.2889, 0.9163, 0.7405], ["Hf", 0.1333, 0.9531, 0.8026], ["Y", 0.8328, 0.9993, 0.8052], ["O", 0.0307, 0.8904, 0.9024], ["O", 0.378, 0.8718, 0.8489], ["Y", 0.7108, 0.0295, 0.8757], ["O", 0.5693, 0.8015, 0.8879], ["O", 0.4585, 0.3113, 0.8707], ["Y", 0.6954, 0.512, 0.6795], ["O", 0.6576, 0.8366, 0.6536], ["O", 0.3348, 0.672, 0.9595], ["O", 0.3229, 0.0328, 0.9088], ["O", 0.1717, 0.3519, 0.6515], ["O", 0.7361, 0.5795, 0.7312], ["Hf", 0.8367, 0.5037, 0.9403], ["O", 0.3996, 0.5757, 0.6975], ["Hf", 0.0105, 0.3078, 0.6791], ["O", 0.9899, 0.3093, 0.8051], ["O", 0.0133, 0.3365, 0.9041], ["O", 0.0717, 0.0973, 0.8104], ["Hf", 0.167, 0.3086, 0.7964]]}, "definitions": "The barrier for holes is the channel's valence edge less the insulator's, and that for electrons is the insulator's conduction edge less the channel's. By our own rule, the glass's valence edge passes over one filled level for every 20 anions, which in oxides usually puts it 0.2 to 0.7 eV under the highest, and with nitrogen can put it further. Its conduction edge passes over up to as many empty levels that are spread over fewer than ten atoms.", "run_times": ["r²SCAN and HSE06 on the channel's crystal (4 atoms): 11 s on 16 vCPUs (Intel Xeon).", "melt, quench and vibrations of the glass with PET-MAD, 6 runs (100 atoms): 817 to 2,435 s each on 4 vCPUs (AMD EPYC, Intel Xeon).", "r²SCAN relaxation of the glass in the DFT code, 6 runs (100 atoms): 162 to 617 s each on 16 vCPUs (AMD EPYC, Intel Xeon).", "levels of the glass in the DFT code, once with HSE06 and twice with dielectric-dependent PBE0, 6 runs (100 atoms): 438 to 1,400 s each on 16 vCPUs (AMD EPYC, Intel Xeon).", "melt and quench of the insulator on the channel with PET-MAD, 10 runs (285 atoms): 632 to 1,278 s each on 16 vCPUs (AMD EPYC, Intel Xeon).", "r²SCAN relaxation of the stack in the DFT code, 10 runs (375 atoms): 491 to 1,582 s each on 16 vCPUs (AMD EPYC, Intel Xeon)."]}